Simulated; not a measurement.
{"property": "migration barrier of a dopant or an impurity", "host": "MgO", "host_structure": "rock-salt", "guest": "N", "defect": "interstitial N", "charge": 1, "unpaired_electrons": 2, "choice_of_charge": "A rough first look in r²SCAN tried the charges +3, +1, −1 and −3. This one was taken as the lowest of those over part of the gap. It needn't be the stable one at a given Fermi level.", "definition": "The highest point of the lowest path that was found on which the guest can travel without end in at least one direction, counted from the defect's lowest form (a form is a relaxed local minimum), at a fixed charge and spin. As for diffusion in equilibrium, the path needn't pass through that form, though a guest that starts there has to get out of it first. The guest may take a host atom's site while that atom stays beside it (within 3.3 Å for the lowest form, unless the path has a lower one, and about 4.7 Å on the way, or 0.3 Å more in the larger cell). It leaves out the energy to form the defect, and any trapping at others.", "method": "Plane-wave PAW DFT in our DFT code, on the host's r²SCAN lattice, with the supercell fixed and all atoms free. Forms were relaxed from many starts and joined by climbing-image elastic bands, in r²SCAN at 420 eV, in 128 sites with one mean-value k-point. The search then went on from its low forms and hops in 250 sites with the Γ point. In all it took 87 relaxations and 61 bands in r²SCAN. r²SCAN's barrier is from single points on the deciding structures, at 520 eV with one mean-value k-point. HSE06's adds to each of those the change from r²SCAN to HSE06 in the 128-site cell, where both relaxed the forms and the bands. HSE06 had no search of its own. The number of unpaired electrons was held, and a path on which it changes could be lower. A charged cell has a uniform background, and no correction, which would nearly cancel in a barrier. There is no zero-point, thermal, spin–orbit or added dispersion term.", "known_errors": "Against measured barriers of interstitials, r²SCAN missed 13 in covalent semiconductors, mostly silicon, by 0.11 eV on average (at worst 0.75 too low); 5 of H, Li and He in TiO₂, SnO₂ and In₂O₃ by 0.42 eV on average (at worst 1.15 too low); and 10 loosely measured ones, most in nitrides, by 0.43 eV on average (at worst 1.15 too low). HSE06 did about as well. None was of a halogen or in HfO₂, ZrO₂ or Al₂O₃, and a measured barrier can include trapping or be along a harder direction. The search can miss a lower form or path. A second one, with other random starts and twice the effort, moved 3 of 97 barriers by over 0.1 eV. VASP, on the same structures, came within 0.02 eV of 18 r²SCAN barriers of closed-shell defects in hosts with a gap, on average, and 0.11 at worst.", "migration_barrier_eV": {"r2SCAN": 2.39, "HSE06": 2.65}, "r2SCAN_barrier_is_for_travel": "in all three dimensions", "directions": {"about": "These are r²SCAN's as relaxed, and those by extent count from form A. Directions and planes are in the conventional cell, and stand for their equivalents, which together may span more dimensions than one path does. All but the lowest had a lighter search, and so are upper bounds.", "r2SCAN_barriers_by_extent_of_travel_eV": {"in all three dimensions": 2.39}}, "path": {"about": "Structures and energies here are r²SCAN's as relaxed, before the final single points, and energies count from form A. A letter stands for all of a form's copies by symmetry, and a hop may be taken either way. Up to five of the lowest forms are listed, with those on the path. Other atoms than those named may lie well off their sites.", "forms": {"A": {"r2SCAN_energy_eV": 0.0, "is": "N 0.6 Å from a site of O, with a displaced O atom 1.2 Å from it. Nearest to the guest are 1 O at 1.24 Å and 3 Mg at 2.05 Å."}}, "hops": [{"hop": 1, "between": ["A", "A"], "largest_moves": "N by 2.1 Å", "r2SCAN_energies_along_it_eV": [0.0, 0.25, 0.93, 2.39, 0.93, 0.25, 0.0], "is_the_highest": true, "its_moments_or_occupations_change_on_the_way": true}, {"hop": 2, "between": ["A", "A"], "largest_moves": "O by 0.8 Å and N by 0.6 Å", "r2SCAN_energies_along_it_eV": [0.0, 0.09, 0.2, 0.09, 0.0]}], "a_sequence_of_hops_that_repeats": [1, 2], "at_the_highest_saddle": "Nearest to the guest are 2 O at 1.70 Å and 2 Mg at 1.85 to 1.98 Å."}, "r2SCAN_as_relaxed_by_sites_in_the_supercell_eV": {"128": 2.4, "250": 2.39, "128, for the larger cell's form and saddle": 2.4}, "structures": {"about": "The cells are the host's r²SCAN ones. The atoms are those within 4.5 Å of the guest, in Å from it, as r²SCAN relaxed them. The saddle needn't lie beside the lowest form.", "space_group": "Fm-3m (225)", "conventional_cell_ang": [[4.204, 0.0, 0.0], [0.0, 4.204, 0.0], [0.0, 0.0, 4.204]], "supercell_ang": [[0.0, 10.511, 10.511], [10.511, 0.0, 10.511], [10.511, 10.511, 0.0]], "lowest_form": ["N 0.00 0.00 0.00", "O 0.72 -0.72 0.72", "Mg 0.31 2.00 0.31", "Mg -2.00 -0.31 0.31", "Mg 0.31 -0.31 -2.00", "O 0.31 1.82 -1.82", "O -1.82 1.82 0.31", "O -1.82 -0.32 -1.82", "Mg 2.63 -0.33 0.33", "Mg 0.33 -0.33 2.63", "Mg 0.33 -2.64 0.33", "O 0.32 1.75 2.40", "O 2.40 1.75 0.32", "O -1.76 -0.33 2.40", "O 2.40 -0.33 -1.76", "O -1.76 -2.40 0.32", "O 0.32 -2.40 -1.76", "Mg -1.80 1.80 -1.80", "Mg -1.79 1.78 2.42", "Mg 2.42 1.78 -1.79", "Mg -1.79 -2.42 -1.79", "O 2.47 -0.33 2.47", "O 0.33 -2.47 2.47", "O 2.47 -2.47 0.33", "Mg 2.43 1.77 2.43", "Mg -1.78 -2.43 2.43", "Mg 2.43 -2.43 -1.78", "O 0.32 3.94 0.32", "O -3.94 -0.32 0.32", "O 0.32 -0.32 -3.94", "Mg 2.44 -2.45 2.44", "Mg 0.32 3.92 -1.81", "Mg -1.81 3.92 0.32", "Mg -3.92 1.81 0.32", "Mg 0.32 1.81 -3.92", "Mg -3.92 -0.32 -1.81", "Mg -1.81 -0.32 -3.92"], "highest_saddle": ["N 0.00 0.00 0.00", "O 1.38 -0.99 0.00", "O -0.99 1.38 0.00", "Mg -1.31 -1.31 0.00", "Mg 1.40 1.40 0.00", "O -0.99 -0.99 2.10", "O -0.99 -0.99 -2.10", "Mg 1.17 -0.94 2.12", "Mg -0.94 1.17 2.12", "Mg -0.94 1.17 -2.12", "Mg 1.17 -0.94 -2.12", "O 1.18 1.18 2.08", "O 1.18 1.18 -2.08", "O -3.16 -0.96 0.00", "O -0.96 -3.16 0.00", "Mg -3.12 1.18 0.00", "Mg 1.18 -3.12 0.00", "Mg -0.93 3.38 0.00", "Mg 3.38 -0.93 0.00", "O 1.19 3.34 0.00", "O 3.34 1.19 0.00", "O -3.04 1.15 2.08", "O 1.15 -3.04 2.08", "O -3.04 1.15 -2.08", "O 1.15 -3.04 -2.08", "Mg -0.95 -3.10 2.14", "Mg -3.10 -0.95 2.14", "Mg -3.10 -0.95 -2.14", "Mg -0.95 -3.10 -2.14", "O -0.93 3.28 2.10", "O 3.28 -0.93 2.10", "O -0.93 3.28 -2.10", "O 3.28 -0.93 -2.10", "Mg 1.17 3.30 2.13", "Mg 3.30 1.17 2.13", "Mg 3.30 1.17 -2.13", "Mg 1.17 3.30 -2.13", "Mg -0.95 -0.95 4.21", "Mg -0.95 -0.95 -4.21", "O -0.94 1.16 4.19", "O 1.16 -0.94 4.19", "O -0.94 1.16 -4.19", "O 1.16 -0.94 -4.19", "Mg -3.15 -3.15 0.00", "O 3.27 -3.04 0.00", "O -3.04 3.27 0.00"]}, "warnings_in_any_run_including_those_set_aside": {"cutoff_below_recommended": "The cutoff of 420 eV is below the recommended 500 eV.", "changed_spin": "The magnetic moment of an atom or the cell changed by 0.2 Bohr magnetons between two SCF runs.", "neb_electronic_states": "The barrier may be based on energies from two different electronic states.", "neb_end_point": "The last end point has a residual force of 0.0918 eV/Å, so the barrier from this end point is underestimated.", "lost_moment": "An atom or the cell lost its initial magnetic moment."}, "run_times": ["a first look at one charge, with several r²SCAN relaxations side by side, in our DFT code (129 atoms): 367 s on 16 vCPUs (AMD EPYC).", "a stretch of the search, which is many r²SCAN relaxations and elastic bands, in our DFT code, 4 runs (129 to 251 atoms): 1,386 to 6,868 s each on 16 vCPUs (AMD EPYC).", "r²SCAN single point, in our DFT code, 4 runs (129 atoms): 21 to 40 s each on 16 vCPUs (AMD EPYC, Intel Xeon).", "r²SCAN single point, at the higher cutoff and on the finer mesh, in our DFT code, 2 runs (251 atoms): 116 to 120 s each on 16 vCPUs (AMD EPYC).", "relaxations in r²SCAN and then in HSE06, in our DFT code (129 atoms): 284 s on 16 vCPUs (AMD EPYC).", "elastic bands in r²SCAN and then in HSE06, with their ends' relaxations, in our DFT code (129 atoms): 1,505 s on 16 vCPUs (AMD EPYC).", "HSE06 single point, in our DFT code (129 atoms): 210 s on 16 vCPUs (AMD EPYC)."]}